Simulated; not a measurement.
{"formula": "Pu3O8", "space_group": "Cmc2_1", "property": "altermagnetism and spin splitting", "method": {"name": "r²SCAN+U (U = 1 eV on Pu)", "program": "dft", "known_error": "Its classing of a given order agreed with a second analysis for all 137 antiferromagnets in our tests, so it is as sure as the calculated order and structure."}, "notes": ["The values leave out spin–orbit coupling.", "The remaining notes are on the crystal's structure and ground state.", "The moments on plutonium are the spins alone, without the orbital moment, which opposes the spin and is usually as large or larger. The real moments on plutonium, and their order, may be quite different, or they may vanish.", "An order of f orbitals can distort a crystal far more here than it really does.", "r²SCAN+U can choose the wrong magnetic order, or give one to a crystal that really has none."], "caution": "The crystal's structure or ground state is in some doubt; see the notes after the results.", "structure": {"cell": {"a": 7.303, "b": 11.185, "c": 8.254}, "sites": [["Pu", "4a", 0, 0.0112, 0], ["Pu", "4a", 0, 0.3318, 0.011], ["Pu", "4a", 0, 0.3525, 0.5092], ["O", "4a", 0, 0.0239, 0.749], ["O", "4a", 0, 0.1589, 0.4668], ["O", "4a", 0, 0.3389, 0.7335], ["O", "4a", 0, 0.3618, 0.2854], ["O", "8b", 0.1728, 0.1949, 0.0167], ["O", "8b", 0.1761, 0.4659, 0.009]], "relaxed_in": "r²SCAN+U (U = 1 eV on Pu)", "starting_structure": "a guess, made by putting other elements into another crystal's structure, and relaxing or resizing it with learned potentials"}, "values": {"is_altermagnet": false, "largest_spin_moment_within_a_sphere_μB": 2.76, "best_other_order_less_best_altermagnet_meV_per_magnetic_atom": -11}, "ground_state": {"method": "r²SCAN+U", "program": "dft", "energy_above_hull_meV_per_atom": 186, "magnetic_order": "antiferromagnetic"}, "notes_on_the_results": {"notes": ["In the calculated order, spins are parallel out to 3.59 Å, and opposed in all of the Pu1–Pu3 pairs at 3.96 Å and in none at 4.07 Å. An element's sites are numbered as they come in the structure. The real crystal's pattern can be another.", "It isn't an altermagnet, since a translation takes one spin's atoms to the other's, which makes the two spins' bands the same at every k-point. Of the orders that were searched, the best altermagnet lies 11 meV per Pu higher. That compares the best order of each sort on the structure and k-points of the search's rougher runs, and so leaves out what each gains by relaxing.", "The remaining notes are on the crystal's structure and ground state.", "The crystal's relaxation began in space group Cmcm with 22 atoms in the primitive cell, and didn't keep that symmetry.", "The ground state's band edges weren't searched for again with spin–orbit coupling, so its gap with that may be too wide."]}}